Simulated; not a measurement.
{"formula": "Ca3Al2Si2", "space_group": "Immm", "property": "phonon spectrum", "method": {"name": "harmonic phonons by finite displacements in r²SCAN", "program": "The DFT code for the forces and phonopy 4.13 for the interpolation, with our own scripts for the force constants and sums", "known_error": "In our tests on crystals that r²SCAN makes metals without moments, the entropy at 298 K was typically 2% from the measured one and at worst 13% too low (13 crystals), the highest optical frequency at Γ, without any longitudinal shift, typically 4% and at worst 14% (14), and the zone's boundary wasn't tested."}, "notes": ["The force constants are from frozen waves at 12 distinct wavevectors, on a superlattice that is at least 12 Å across.", "The electrons are smeared by 0.15 eV, which weakens any anomaly that comes from the Fermi surface.", "The sums over the modes are given whether or not the crystal survives to each temperature, and leave out anharmonicity, thermal expansion and the electrons' part.", "The k-points can move a metal's low modes far: in our tests a denser mesh raised one by half in one metal, and made a large imaginary one real in another.", "An instability that the Fermi surface causes between the calculated wavevectors could be missed, as could a weak one to a uniform strain.", "The Debye temperature is that of a Debye spectrum with the same mean frequency, and can lie far from the usual one, which rests on the sound waves.", "The dispersion's lines are in the reciprocal axes of the conventional cell, and run from Γ up to the wave that doubles the primitive cell. A point with * is interpolated, which is least sure for the lowest branches, and can make a real mode imaginary.", "Wavevectors q are in the reciprocal axes of the conventional cell."], "values": {"has_imaginary_modes": false, "highest_frequency_cm-1": 430, "optical_frequencies_at_gamma_cm-1": [104, 113, 132, 134, 136, 178, 179, 185, 194, 201, 206, 212, 225, 241, 332, 396, 398, 430], "frequencies_at_zone_boundary_cm-1": {"q = (0, 0, 1)": [61, 63, 67, 82, 102, 136, 142, 148, 159, 173, 179, 195, 198, 204, 205, 227, 236, 346, 397, 397, 429], "q = (0, 1/2, 1/2)": [100, 113, 126, 127, 128, 129, 136, 153, 162, 167, 175, 186, 187, 191, 211, 225, 237, 335, 396, 398, 426], "q = (1/2, 1/2, 0)": [103, 110, 111, 129, 130, 138, 157, 162, 172, 179, 188, 194, 194, 198, 219, 222, 288, 349, 356, 361, 424], "q = (1/2, 0, 1/2)": [116, 131, 140, 141, 143, 150, 156, 159, 162, 163, 169, 182, 205, 214, 215, 232, 289, 352, 360, 360, 421]}, "dispersion_cm-1": {"(ζ, 0, 0)": {"ζ = 0": [0, 0, 0, 104, 113, 132, 134, 135, 178, 179, 185, 194, 201, 206, 212, 225, 241, 332, 397, 398, 430], "ζ = 1/4*": [76, 83, 120, 122, 124, 136, 142, 154, 172, 186, 188, 195, 206, 212, 216, 217, 242, 319, 387, 388, 421], "ζ = 1/2": [115, 134, 138, 141, 143, 150, 156, 159, 162, 164, 164, 193, 197, 214, 215, 233, 289, 353, 355, 364, 421], "ζ = 3/4*": [92, 95, 99, 102, 138, 149, 150, 161, 165, 173, 187, 189, 199, 209, 209, 219, 252, 324, 381, 396, 421], "ζ = 1": [61, 63, 67, 82, 102, 136, 142, 148, 159, 173, 179, 195, 198, 204, 205, 227, 236, 346, 397, 397, 429]}, "(0, ζ, 0)": {"ζ = 0": [0, 0, 0, 104, 113, 132, 134, 135, 178, 179, 185, 194, 201, 206, 212, 225, 241, 332, 397, 398, 430], "ζ = 1/4*": [66, 75, 100, 109, 122, 134, 137, 138, 171, 171, 177, 183, 199, 202, 214, 229, 237, 332, 396, 398, 428], "ζ = 1/2": [98, 115, 122, 127, 129, 130, 136, 153, 162, 167, 179, 181, 189, 190, 213, 223, 238, 335, 396, 398, 426], "ζ = 3/4*": [87, 96, 97, 101, 122, 138, 145, 148, 162, 170, 177, 182, 184, 197, 217, 223, 236, 342, 397, 397, 428], "ζ = 1": [61, 63, 67, 82, 102, 136, 142, 148, 159, 173, 179, 195, 198, 204, 205, 227, 236, 346, 397, 397, 429]}, "(0, 0, ζ)": {"ζ = 0": [0, 0, 0, 104, 113, 132, 134, 135, 178, 179, 185, 194, 201, 206, 212, 225, 241, 332, 397, 398, 430], "ζ = 1/4*": [16, 19, 33, 100, 109, 134, 135, 137, 177, 179, 184, 194, 201, 205, 211, 225, 239, 335, 397, 398, 430], "ζ = 1/2": [33, 38, 64, 91, 100, 135, 138, 142, 176, 178, 179, 195, 202, 202, 209, 226, 237, 340, 396, 397, 430], "ζ = 3/4*": [48, 54, 78, 89, 90, 136, 141, 146, 167, 174, 179, 195, 199, 203, 207, 227, 236, 345, 396, 397, 429], "ζ = 1": [61, 63, 67, 82, 102, 136, 142, 148, 159, 173, 179, 195, 198, 204, 205, 227, 236, 346, 397, 397, 429]}}, "density_of_states": {"bin_width_cm-1": 25, "percent_of_modes": [0, 0, 1, 3, 12, 15, 13, 17, 12, 5, 1, 1, 2, 3, 3, 7, 4, 1]}, "mean_frequency_cm-1": 206, "mean_frequency_by_element_cm-1": {"Ca": 155, "Al": 256, "Si": 232}, "debye_temperature_of_the_mean_frequency_K": 395, "widest_gap_cm-1": 28, "branch_groups": [{"branches": 17, "range_cm-1": [0, 290], "kinetic_energy_percent": {"Ca": 53, "Si": 26, "Al": 21}}, {"branches": 3, "range_cm-1": [318, 398], "kinetic_energy_percent": {"Al": 53, "Si": 45}}, {"branches": 1, "range_cm-1": [420, 430], "kinetic_energy_percent": {"Al": 82, "Si": 17}}], "zero_point_energy_meV_per_atom": 38.3, "vibrational_free_energy_meV_per_atom": {"50 K": 38, "100 K": 36, "200 K": 21, "298 K": -4, "600 K": -123, "1000 K": -339}, "vibrational_entropy_J_per_K_mol_atoms": {"50 K": 1.8, "100 K": 8.1, "200 K": 20.1, "298 K": 28.8, "600 K": 45.3, "1000 K": 57.9}, "isochoric_heat_capacity_J_per_K_mol_atoms": {"50 K": 4.9, "100 K": 13.5, "200 K": 20.5, "298 K": 22.7, "600 K": 24.3, "1000 K": 24.7}, "isochoric_specific_heat_at_298_K_J_per_g_K": 0.69, "mean_on_site_force_constant_N_per_m": {"Ca": 61, "Al": 125, "Si": 104}, "rms_displacement_along_one_axis_at_298_K_Å": {"Ca": 0.102, "Al": 0.097, "Si": 0.095}, "rms_displacement_along_one_axis_at_0_K_Å": {"Ca": 0.054, "Al": 0.056, "Si": 0.056}, "rms_displacement_by_axis_at_298_K_Å": {"Ca": {"a": 0.101, "b": 0.101, "c": 0.104}, "Al": {"a": 0.086, "b": 0.118, "c": 0.082}, "Si": {"a": 0.079, "b": 0.11, "c": 0.094}}}, "structure": {"cell": {"a": 4.084, "b": 4.547, "c": 18.457}, "sites": [["Ca", "2a", 0, 0, 0], ["Ca", "4j", 0.5, 0, 0.1864], ["Al", "4i", 0, 0, 0.4314], ["Si", "4j", 0.5, 0, 0.3562]], "relaxed_in": "r²SCAN", "starting_structure": "a measured one from the Crystallography Open Database"}, "ground_state": {"method": "r²SCAN", "program": "dft", "energy_above_hull_meV_per_atom": 6, "magnetic_order": "none"}, "notes_on_the_results": {"notes": ["The zone's boundary is listed only where a wave doubles the cell. The softest mode there has 47% of its kinetic energy on Ca, 39% on Si and 14% on Al, and moves the atoms mostly along b."]}, "run_times": {"this_property": ["r²SCAN single point (7 atoms, 512 k-points): 21 s on 4 vCPUs (AMD EPYC).", "r²SCAN single point, 72 runs: from 13 s (7 atoms, 512 k-points) to 2.1 min (28 atoms, 128 k-points) on 16 vCPUs, summing to 69 min.", "phonopy, phonon spectrum and thermal properties from given force constants (7 atoms): 2 s on 4 vCPUs (AMD EPYC).", "phonopy, phonon density of states from given force constants (7 atoms): 2 s on 4 vCPUs (AMD EPYC).", "phonopy, phonon dispersion from given force constants (7 atoms): 2 s on 4 vCPUs (AMD EPYC).", "Together these used 18 vCPU-hours."]}}